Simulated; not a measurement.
{"formula": "Li2BaThBr8", "space_group": "P2/m", "property": "refractive index and optical absorption", "method": {"name": "r²SCAN+rVV10 by independent particles, moved to HSE06's gap, without excitons, local fields, phonons or spin–orbit coupling", "program": "dft", "known_error": "In our tests on 54 crystals with direct gaps over 1.2 eV, it missed the refractive index measured below the gap by 3% on average, while Abbe numbers were about a quarter too high, and absorption near the edge was often only half the measured."}, "notes": ["The onsets rest on HSE06's gap, which is too narrow in such halides, and leave out excitons, which lower a real edge and so take back part of that error. In our tests on five, that gap lay from 1.5 eV under the measured edge of absorption to 0.3 above it.", "Coordinates of k are in the reciprocal axes of the conventional cell.", "The remaining notes are on the crystal's structure and ground state.", "The gap of a halide in r²SCAN+rVV10 is typically 25 to 35% too narrow, by our tests.", "With spin–orbit coupling a gap in r²SCAN+rVV10 is usually too narrow, so it needn't be nearer the real one than the gap without."], "caution": "Some of these results are doubtful; see the notes after them.", "structure": {"cell": {"a": 6.557, "b": 9.389, "c": 6.575, "beta": 95.42}, "sites": [["Li", "2i", 0, 0.1916, 0], ["Ba", "1g", 0.5, 0, 0.5], ["Th", "1h", 0.5, 0.5, 0.5], ["Br", "2m", 0.2174, 0, 0.8567], ["Br", "2n", 0.2496, 0.5, 0.819], ["Br", "4o", 0.2434, 0.2759, 0.3198]], "relaxed_in": "r²SCAN+rVV10", "starting_structure": "a calculated one from the Alexandria database"}, "values": {"refractive_index_at_long_wavelengths": 1.81, "electronic_permittivity": 3.29, "refractive_index_at_589_nm": 1.85, "refractive_index_at_589_nm_by_polarisation": {"at 45° from a": 1.83, "along b": 1.85, "at 39° from c": 1.89}, "birefringence_at_long_wavelengths": 0.054, "birefringence_at_589_nm": 0.062, "abbe_number": 28, "onset_of_direct_absorption_at_1_per_μm_eV": 4.77, "onset_above_band_gap_eV": 0.1, "onset_of_direct_absorption_at_10_per_μm_eV": 5.1, "direct_absorption_at_589_nm_per_μm": 0, "efficiency_of_an_ideal_solar_cell_0.5_μm_thick_by_direct_absorption_percent": 0.0}, "ground_state": {"method": "r²SCAN+rVV10", "program": "dft", "energy_above_hull_meV_per_atom": 101, "magnetic_order": "none"}, "notes_on_the_results": {"notes": ["Every transition is moved up by 0.68 eV, which makes the least direct gap 4.66 eV, as in HSE06. That is also its band gap.", "The transition across r²SCAN+rVV10's least direct gap, at the zone-boundary point k = (0, 0.5, 0), is weak: its Kane energy 2|p|²/m is 0.03 eV, as a mean over polarisations. The first transition at that point whose mean Kane energy is 1 eV or more lies 1.23 eV higher.", "Some polarisation reaches 1 per μm at 4.75 eV, and at 4.85 eV all of them do, a spread of 0.10 eV. The first polarisation lies at 31° from c and the last along b, 90° apart.", "Up to 12 eV, the mean ε₂, smoothed by 0.1 eV, has peaks of 1.7 at 5.3 eV, 3.3 at 6.0 eV, 3.4 at 7.2 eV and 4.6 at 8.9 eV.", "Spin–orbit coupling, which is left out, narrows the least direct gap by 0.08 eV, and may move the onsets by as much."]}, "run_times": {"this_property": ["HSE06 single point with band energies (12 atoms, 20 k-points, bands at 10 k-points): 35 s on 16 vCPUs (Intel Xeon).", "r²SCAN+rVV10 single point with independent-particle optics (12 atoms, 48 k-points, 24-point k-mesh for the optics, 129 bands, k·p interpolation between the k-points): 8.5 min on 4 vCPUs (Intel Xeon).", "r²SCAN+rVV10 single point with independent-particle optics (12 atoms, 48 k-points, 1 k-point for the optics, 50 empty bands): 38 s on 4 vCPUs (Intel Xeon).", "Together these used 46 vCPU-minutes."]}}